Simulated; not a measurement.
{"formula": "TiTa3Mo2", "space_group": "P4/mmm", "property": "relaxed structure and formation energy", "method": {"name": "r²SCAN", "program": "our DFT code", "known_error": "On alloys and other crystals with few anions or none in our tests, it missed measured formation enthalpies by 0.05 eV per atom and volumes by 1.5% on average. Its competing phases and elements may have used any of our builds. Put on one zero, their energies agreed within 0.13 meV per atom in nine of ten, but about one magnetic run in fifty ended in another state."}, "notes": ["A learned potential took the relaxation's first steps, and DFT finished it. No distortion of lower symmetry was looked for, except any that an order of spins or orbitals brings, so the crystal may be unstable against one.", "The values with spin–orbit coupling rest on a further run, with no atom moved. All the others leave it out. In our tests on six compounds, our DFT code and VASP differed by 0.01 eV per atom on average in the coupling's effect on the formation energy.", "The hull is built from a list of measured and predicted phases of these elements, in the same method. Most of those were relaxed by a learned potential and then loosely by DFT, which in a few left the potential's cell as it was.", "In our tests the cohesive energies of 22 transition metals missed by 0.4 eV per atom on average, and a compound carries its elements' errors in proportion.", "The states at the Fermi level are averaged over about 0.1 eV.", "A label such as Ta1 counts that element's sites, in the structure's order.", "The formation energy is relative to ω-Ti (lower in r²SCAN than its usual form), bcc Ta and bcc Mo.", "Our list of phases has no other structure of this formula, so none was compared."], "values": {"formation_energy_eV_per_atom": -0.105, "energy_above_hull_meV_per_atom": 42, "cohesive_energy_eV_per_atom": 6.74, "band_gap_eV": 0.0, "states_at_fermi_level_per_eV_per_atom": 1.04, "unenhanced_sommerfeld_coefficient_mJ_per_K2_per_mol_of_atoms": 2.44, "density_g_per_cm3": 12.77, "volume_Å3_per_atom": 16.96, "magnetic_order": "none", "formation_energy_with_spin_orbit_eV_per_atom": -0.117, "band_gap_with_spin_orbit_eV": 0.0, "states_at_fermi_level_with_spin_orbit_per_eV_per_atom": 1.02, "dimensions_of_bonding": 3, "is_polar": false, "nearest_neighbours_Å": {"Ta–Mo": 2.74, "Ti–Ta": 2.87}, "neighbours": {"Ti": "8 Ta at 2.87 Å, 4 Ti at 3.23 Å and 2 Mo at 3.25 Å", "Ta1": "8 Mo at 2.81 Å and 6 Ta (2 at 3.14 and 4 at 3.23 Å)", "Ta2": "4 Mo at 2.74 Å, 4 Ti at 2.87 Å and 6 Ta (1 at 3.14, 4 at 3.23 and 1 at 3.48 Å)", "Mo": "8 Ta (4 at 2.74 and 4 at 2.81 Å), 5 Mo (4 at 3.23 and 1 at 3.26 Å) and 1 Ti at 3.25 Å"}, "lowest_mixture_of_other_formulas": [{"formula": "Ta3Mo2", "space_group": "R-3m", "share_of_atoms": 0.833, "formation_energy_eV_per_atom": -0.177, "structure_is_from": "Alexandria"}, {"formula": "Ti", "share_of_atoms": 0.167}], "energy_above_that_mixture_meV_per_atom": 42}, "structure": {"cell": {"a": 3.228, "c": 9.766}, "sites": [["Ti", "1a", 0, 0, 0], ["Ta", "1d", 0.5, 0.5, 0.5], ["Ta", "2h", 0.5, 0.5, 0.1781], ["Mo", "2g", 0, 0, 0.3329]], "relaxed_in": "r²SCAN", "before_relaxation": {"source": "a calculated one from the Alexandria database", "space_group": "P4/mmm", "cell": {"a": 3.238, "c": 9.794}, "sites": [["Ti", "1a", 0, 0, 0], ["Ta", "1d", 0.5, 0.5, 0.5], ["Ta", "2h", 0.5, 0.5, 0.1763], ["Mo", "2g", 0, 0, 0.3326]]}}, "notes_on_the_results": {"notes": ["The relaxed crystal is itself among the listed phases, one from Alexandria.", "No lower state came from starting with parallel or opposed spins."]}, "run_times": {"relaxation_and_ground_state": ["The learned potential PET-MAD, first guess at the structure, which DFT may not use (6 atoms): 13 s on 4 vCPUs (AMD EPYC).", "Our DFT code, r²SCAN single point, 21 runs: from 7 s (6 atoms, 324 k-points, light settings) to 26 s (12 atoms, 192 k-points, spin-polarised, light settings) on 4 vCPUs (AMD EPYC), summing to 4.6 min.", "Our DFT code, r²SCAN single point (12 atoms, 432 k-points, spin-polarised): 24 s on 16 vCPUs (AMD EPYC).", "Our DFT code, r²SCAN relaxation (6 atoms, 384 k-points, 5 steps): 13 s on 4 vCPUs (AMD EPYC).", "Our DFT code, r²SCAN relaxation, 3 runs: from 6 s (6 atoms, 864 k-points, 4 steps) to 34 s (12 atoms, 432 k-points, spin-polarised, 4 steps) on 16 vCPUs (AMD EPYC), summing to 61 s.", "Our DFT code, r²SCAN single point with band energies (6 atoms, 432 k-points, bands at 211 k-points): 15 s on 4 vCPUs (AMD EPYC).", "Our DFT code, r²SCAN single point with density of states (6 atoms, 243 k-points, 1,944-point k-mesh for the density of states): 10 s on 4 vCPUs (AMD EPYC).", "Our DFT code, r²SCAN+SOC single point with density of states (6 atoms, 243 k-points, 1,944-point k-mesh for the density of states): 18 s on 16 vCPUs (AMD EPYC).", "Together these used 49 vCPU-minutes."]}}